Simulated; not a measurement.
{"formula": "Y2Cu3GaAl4", "space_group": "P-4m2", "property": "orbital make-up of the electronic states", "method": {"name": "r²SCAN, with Löwdin's projections of the states", "program": "our DFT code", "known_error": "In our tests on 61 crystals, our DFT code and VASP agreed within 0.05 eV on a centre and 1 point on a share nine times in ten, but another choice of orbitals often changes a share by 10 to 60% of itself, and typically moves a centre by 0.1 eV, or by 0.3 for an early metal's d and 0.7 for a metal's p."}, "notes": ["Our DFT code projects the states on free atoms' orbitals, made orthogonal by Löwdin's method, and our own script averages over energy, so counts and shares are approximate.", "A shell's centre is the mean energy of the middle 80% of its filled states, over all its element's atoms, and its marks are the means around their 10% and 90% points. Its count includes its share of the bonds, so a formally empty shell has one too.", "Energies are from the Fermi level, and states are counted down to −12 eV, or −17 for Y 4d, Ga 4s, Ga 4p and Al 3p. A shell may have gaps between its marks, so its centre is a mean and needn't be a level. Weight in a distant band can pull a mark far out, and the centre too.", "Densities of states are of both spins, and are converged to about 5%, except beside narrow peaks and in dips. Those at the Fermi level are averaged over about 0.1 eV, so beside a steep edge they take in its tail.", "The rest of the states lies in shells that aren't named, such as most elements' outer s, or in no orbital, as between the atoms. Most metals' empty p shells aren't projected on, so their neighbours' counts and shares take in part of that weight.", "The d shell of Y is wide enough to take in part of the neighbours' states, so its weight in the filled states and at the Fermi level can be too high."], "structure": {"cell": {"a": 4.115, "c": 10.298}, "sites": [["Y", "2g", 0, 0.5, 0.2527], ["Cu", "1a", 0, 0, 0], ["Cu", "2g", 0, 0.5, 0.6305], ["Ga", "1b", 0.5, 0.5, 0], ["Al", "1c", 0.5, 0.5, 0.5], ["Al", "1d", 0, 0, 0.5], ["Al", "2g", 0, 0.5, 0.8586]], "relaxed_in": "r²SCAN", "starting_structure": "a calculated one from the Alexandria database"}, "values": {"filled_shells": {"Y 4d": {"electrons_per_atom": 2.2, "centre_eV": -2.11, "lower_mark_eV": -5.9, "upper_mark_eV": -0.3}, "Cu 3d": {"electrons_per_atom": 9.7, "centre_eV": -3.61, "lower_mark_eV": -4.3, "upper_mark_eV": -2.7}, "Ga 4s": {"electrons_per_atom": 1.0, "centre_eV": -7.26, "lower_mark_eV": -9.5, "upper_mark_eV": -2.6}, "Ga 4p": {"electrons_per_atom": 2.5, "centre_eV": -3.48, "lower_mark_eV": -6.9, "upper_mark_eV": -0.9}, "Al 3p": {"electrons_per_atom": 2.4, "centre_eV": -2.97, "lower_mark_eV": -7.0, "upper_mark_eV": -0.6}}, "states_at_the_fermi_level_per_eV_per_atom": 0.34, "mean_states_per_eV_per_atom_in_ranges_from_the_fermi_level": {"−1.5 to 0 eV": 0.5, "−0.3 to 0 eV": 0.4, "0 to 0.3 eV": 0.32, "0 to 1.5 eV": 0.25}, "shares_at_the_fermi_level_percent": {"Y 4d": 41, "Al 3p": 31, "Cu 3d": 8, "Ga 4p": 6, "Ga 4s": 1, "the rest": 13}, "states_at_the_fermi_level_per_eV_per_atom_of_its_element": {"Y 4d": 0.69, "Cu 3d": 0.088, "Ga 4s": 0.024, "Ga 4p": 0.2, "Al 3p": 0.26}}, "ground_state": {"method": "r²SCAN", "program": "our DFT code", "energy_above_hull_meV_per_atom": 46, "magnetic_order": "none"}, "notes_on_the_results": {"notes": ["Within 1.5 eV of the Fermi level the density of states, per eV and atom and averaged over about 0.1 eV, is highest (0.61) at −1.25 eV. Within 1.5 eV of the Fermi level it is lowest (0.17) at +1.05 eV."]}, "run_times": {"this_property": ["Our DFT code, r²SCAN single point with density of states (10 atoms, 324 k-points, 1,792-point k-mesh for the density of states): 25 s on 16 vCPUs (AMD EPYC)."]}}